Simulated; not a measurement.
{"formula": "Cs2Rb2IrO4", "space_group": "C2/m", "property": "relaxed structure and formation energy", "method": {"name": "r²SCAN", "program": "dft", "known_error": "On oxides and halides in our tests, it missed measured formation enthalpies by 0.07 eV per atom and volumes by 1% on average. Its competing phases and elements may have used any of our builds. Put on one zero, their energies agreed within 0.13 meV per atom in nine of ten, but about one magnetic run in fifty ended in another state."}, "notes": ["A learned potential took the relaxation's first steps, and DFT finished it. No distortion of lower symmetry was looked for, except any that an order of spins or orbitals brings, so the crystal may be unstable against one.", "The values with spin–orbit coupling rest on a further run, with no atom moved and the spins started along c. All the others leave it out.", "The hull is built from a list of measured and predicted phases of these elements, in the same method. Most of those were relaxed by a learned potential and then loosely by DFT, which in a few left the potential's cell as it was.", "In our tests the cohesive energies of 22 transition metals missed by 0.4 eV per atom on average, and a compound carries its elements' errors in proportion.", "The formation energy is relative to bcc Cs, bcc Rb, fcc Ir and O₂ molecules.", "Its gap is called direct or indirect in the zone of the magnetic cell, which is twice as large as the crystal's primitive cell and folds its bands.", "The magnetic orders were compared without spin–orbit coupling, which is strong on Ir, and can change which is lowest.", "r²SCAN can choose the wrong magnetic order, or give one to a crystal that really has none."], "caution": "Some of these results are doubtful; see the notes after them.", "values": {"formation_energy_eV_per_atom": -1.334, "energy_above_hull_meV_per_atom": 8, "cohesive_energy_eV_per_atom": 3.71, "band_gap_eV": 0.93, "gap_is_direct": true, "least_direct_gap_eV": 0.93, "density_g_per_cm3": 5.49, "volume_Å3_per_atom": 23.28, "magnetic_order": "antiferromagnetic", "kind_of_order_is_decided_in_this_method": true, "net_moment_μB_per_formula_unit": 0.0, "formation_energy_with_spin_orbit_eV_per_atom": -1.338, "band_gap_with_spin_orbit_eV": 0.86, "dimensions_of_bonding": 3, "is_polar": false, "nearest_neighbours_Å": {"Ir–O": 1.92, "Rb–O": 2.9, "Cs–O": 2.93}, "neighbours": {"Cs": "4 O (2 at 2.93 and 2 at 2.97 Å) [CsO₄, all to one side, with angles of 54, 83, 100 and 141°; 2 more O at 3.84 Å]", "Rb": "6 O (2 at 2.90, 2 at 2.92 and 2 at 3.10 Å)", "Ir": "4 O at 1.92 Å [IrO₄ square]", "O": "1 Ir at 1.92 Å, 3 Rb (1 at 2.90, 1 at 2.92 and 1 at 3.10 Å) and 2 Cs at 2.93 and 2.97 Å"}, "shortest_distances_of_other_pairs_Å": {"Rb–Rb": 3.37, "Rb–Ir": 3.54, "Cs–Rb": 3.6, "Cs–Cs": 3.64, "Cs–Ir": 3.72}, "lowest_mixture_of_other_formulas": [{"formula": "Cs4IrO4", "space_group": "C2/m", "share_of_atoms": 0.5, "formation_energy_eV_per_atom": -1.34, "structure_is_from": "the Materials Project"}, {"formula": "Rb4IrO4", "space_group": "C2/m", "share_of_atoms": 0.5, "formation_energy_eV_per_atom": -1.343, "structure_is_by_analogy": true}], "energy_above_that_mixture_meV_per_atom": 7}, "structure": {"cell": {"a": 9.795, "b": 6.604, "c": 6.715, "beta": 105.26}, "sites": [["Cs", "4i", 0.1925, 0, 0.5901], ["Rb", "4i", 0.3748, 0, 0.1304], ["Ir", "2a", 0, 0, 0], ["O", "8j", 0.1014, 0.205, 0.1825]], "relaxed_in": "r²SCAN", "before_relaxation": {"source": "a calculated one from the Open Quantum Materials Database", "space_group": "C2/m", "cell": {"a": 9.839, "b": 6.603, "c": 6.61, "beta": 105.62}, "sites": [["Cs", "4i", 0.1896, 0, 0.5951], ["Rb", "4i", 0.3793, 0, 0.1429], ["Ir", "2a", 0, 0, 0], ["O", "8j", 0.1059, 0.2074, 0.1833]]}}, "notes_on_the_results": {"notes": ["The crystal lies 8 meV per atom above another structure of this formula, one from OQMD in space group C2/m too but with its atoms arranged differently. That structure has a formation energy of −1.342 eV per atom and 22.9 Å³ per atom, and is listed with 9 atoms in its primitive cell. On its own mesh of k-points, that structure's gap is 0.9 eV in r²SCAN (a full calculation may find another magnetic order, and a gap that differs by about 1 eV).", "Without a U, the gap in r²SCAN of a compound with moments on an open d shell can be several times too narrow."]}, "run_times": {"relaxation_and_ground_state": ["The learned potential PET-MAD, first guess at the structure, which DFT may not use (9 atoms): 8 s on 4 vCPUs (AMD EPYC).", "r²SCAN single point, 6 runs: from 8 s (9 atoms, 48 k-points, spin-polarised) to 14 s (9 atoms, 64 k-points, spin-polarised, light settings) on 4 vCPUs (Intel Xeon), summing to 67 s.", "r²SCAN single point, 6 runs (spin-polarised): from 8 s (18 atoms, 36 k-points, light settings) to 26 s (18 atoms, 32 k-points, light settings) on 16 vCPUs (Intel Xeon), summing to 96 s.", "r²SCAN relaxation (9 atoms, 100 k-points, spin-polarised, 6 steps): 13 s on 16 vCPUs (Intel Xeon).", "r²SCAN single point with band energies, 4 runs (18 atoms, spin-polarised): from 12 s (36 k-points, bands at 11 k-points) to 48 s (96 k-points, bands at 123 k-points) on 16 vCPUs (Intel Xeon), summing to 1.8 min.", "r²SCAN+SOC single point with band energies (18 atoms, 36 k-points, bands at 11 k-points): 37 s on 16 vCPUs (Intel Xeon).", "Together these used 72 vCPU-minutes."]}}